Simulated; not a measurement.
{"formula": "BaMnF6", "space_group": "R-3", "property": "band gap and magnetic moments under pressure", "method": {"name": "r²SCAN+U (U = 1.7 eV on Mn), from cells of slightly less and more volume with the shape and atoms relaxed, at 0 K", "program": "dft", "known_error": "In our tests of r²SCAN on nine mostly stiff crystals without moments, the gap's dE/d ln V was on average 1.0 eV from the measured one and its dE/dP 7 meV per GPa, though a soft crystal's error per GPa can be many times that, and those tests say nothing of a magnet's slopes."}, "notes": ["The remaining notes are on the crystal's structure and ground state.", "In our tests on five chlorides and bromides, the gap in r²SCAN with a U was up to 1.5 eV too narrow. We have tested no fluoride, whose gap may be several eV too narrow.", "r²SCAN+U can choose the wrong magnetic order, or give one to a crystal that really has none."], "caution": "Some of these results are doubtful; see the notes after them.", "structure": {"cell": {"a": 5.276, "c": 14.622}, "sites": [["Ba", "3a", 0, 0, 0], ["Mn", "3b", 0, 0, 0.5], ["F", "18f", 0.0196, 0.4491, 0.0947]], "relaxed_in": "r²SCAN+U (U = 1.7 eV on Mn)", "starting_structure": "a calculated one from the Alexandria database"}, "values": {"gap_slope_with_pressure_meV_per_GPa": -13.5, "gap_slope_with_log_volume_eV": 0.33, "least_direct_gap_slope_with_log_volume_eV": 0.02, "log_moment_slope_with_log_volume": 0.03, "hydrostatic_bulk_modulus_GPa": 24.4}, "ground_state": {"method": "r²SCAN+U", "program": "dft", "energy_above_hull_meV_per_atom": 50, "band_gap_eV": 3.91, "magnetic_order": "ferromagnetic", "kind_of_order_is_decided_in_this_method": false}, "notes_on_the_results": {"notes": ["With 2% less and more volume (steps of 0.02 in ln V), and the shape and atoms relaxed, in the same magnetic order, the pressure changes by +0.53 and −0.45 GPa, which is a bulk modulus of 24.4 GPa. Each 1% of volume changes a by 0.33% and c by 0.34%.", "The r²SCAN+U gap changes by −6 meV when squeezed and by +7 meV when stretched, so dE/d ln V is 0.33 eV and dE/dP is −13.5 meV per GPa.", "The least direct gap changes by 0 meV when squeezed and by +1 meV when stretched, so its dE/d ln V is 0.02 eV and its dE/dP is −0.9 meV per GPa.", "The integral of the spin density's size, which is 0.41 μB per atom, changes by −0.07% when squeezed and by +0.06% when stretched, so d ln m/d ln V is 0.03. The net moment doesn't change.", "A slope of under 1 eV in the volume is within the method's error, so even its sign is unsure.", "The remaining notes are on the crystal's structure and ground state.", "The crystal lies 50 meV per atom above another structure of this formula, one built by analogy with a form of BaCrF₆, in space group R-3m.", "The magnetic order is undecided, since the lowest states are too close to rank with confidence.", "The gap depends on the order: in r²SCAN+U and on the same k-points, another state, with opposed spins and no net moment, has a gap that is 0.12 eV wider."]}, "run_times": {"this_property": ["r²SCAN+U relaxation in a fixed cell, 7 runs (8 atoms, 7×7×7 k-mesh, spin-polarised): from 8 s (2 steps) to 21 s (4 steps) on 16 vCPUs (Intel Xeon), summing to 93 s.", "r²SCAN+U single point with band energies, 3 runs (8 atoms, 7×7×7 k-mesh, bands at 53 k-points, spin-polarised): 12 to 16 s each on 16 vCPUs (Intel Xeon), summing to 41 s.", "Together these used 36 vCPU-minutes."]}}